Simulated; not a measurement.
{"formula": "Co3O4", "space_group": "Fd-3m", "property": "lattice thermal conductivity", "of": {"temperature_K": 300}, "method": {"name": "the phonons' Boltzmann equation with three-phonon, four-phonon and isotope scattering but none by spins, and wave-like tunnelling between branches, on forces from r²SCAN+U", "program": "The DFT code, phono3py 4.13 and FourPhonon 1.3, with our own scripts for the force constants", "known_error": "In our test of r²SCAN near 300 K on 44 crystals that are bonded in three dimensions, it lay typically 13% above single crystals' measured values and 50% above polycrystals', and one in ten was off by a factor of 2. None of those was a metal or a magnet, or held hydrogen."}, "notes": ["Those differ slightly, which adds to the error of any difference between the runs, and can by itself fail a check.", "The conductivity is a mean over directions, for the perfect lattice as it is at 0 K, whether or not that survives to this temperature.", "The force constants were fitted to the forces in 22 randomly displaced supercells, with Born charges found by perturbation theory with PBEsol+U, on the crystal as relaxed in that, with a U of 3.32 eV on Co.", "The strongest bonds set the cubic forces' share, which says little of a loosely held atom.", "The carriers' medians are weighted by the heat that each mode carries, and that of the free path needn't be the product of the other two. These medians follow whichever modes still carry the heat, so more scattering can raise them.", "Branches are counted from the lowest at each wavevector.", "The phonons' mesh has 729 wavevectors, and a listed mode's share of the heat is that of all its equivalent wavevectors together. The modes nearest Γ also stand for the longer waves that the mesh misses, so their shares, and those of the lowest frequencies, depend on the mesh.", "Tunnelling between branches is in the conductivity, and is left out of the shares of the heat and of the medians.", "The grains' walls are taken to scatter every phonon.", "An element's sites are numbered in the order in which the structure lists them.", "The heat capacity and the diffusivity too are the vibrations' alone.", "Wavevectors q are in the reciprocal axes of the conventional cell.", "The remaining notes are on the crystal's structure and ground state.", "In our tests on oxides, the gap in r²SCAN with a U missed measured ones by 0.5 eV on average, and was about as often too wide as too narrow.", "r²SCAN+U can choose the wrong magnetic order, or give one to a crystal that really has none."], "structure": {"origin_choice": 2, "cell": {"a": 8.085}, "sites": [["Co", "8a", 0.125, 0.125, 0.125], ["Co", "16d", 0.5, 0.5, 0.5], ["O", "32e", 0.2639, 0.2639, 0.2639]], "relaxed_in": "r²SCAN+U (U = 2.3 eV on Co)", "starting_structure": "a measured one from the Crystallography Open Database"}, "values": {"conductivity_W_per_m_K": 70, "isotopically_pure_conductivity_W_per_m_K": 70, "conductivity_in_100_nm_grains_W_per_m_K": 26, "frequency_below_which_heat_is_carried_in_100_nm_grains_cm-1": {"50%": 144, "90%": 320}, "percent_of_heat_by_the_lowest_three_branches_in_100_nm_grains": 60, "lattice_thermal_diffusivity_mm2_per_s": 23, "isochoric_heat_capacity_MJ_per_m3_K": 3.04, "heat_carriers": {"median_free_path_nm": 210, "median_speed_km_per_s": 4.0, "median_lifetime_ps": 47, "percent_of_heat_capacity_that_carries_half_the_heat": 1.3}, "frequency_below_which_heat_is_carried_cm-1": {"50%": 98, "90%": 258}, "percent_of_heat_by_frequency_cm-1": {"0 to 50": 14, "50 to 100": 38, "100 to 150": 28, "150 to 200": 6, "200 to 250": 4, "250 to 300": 6, "300 to 350": 3, "over 350": 2}, "percent_of_heat_by_branch": {"1": 24, "2": 33, "3": 25, "4": 1, "5": 1, "6": 1, "7 to 42": 15}, "modes_that_carry_the_most_heat": [{"branch": 3, "at": "q = (1/9, 1/9, 1/9)", "equivalent_wavevectors": 8, "frequency_cm-1": 61, "speed_km_per_s": 7.6, "lifetime_ps": 140, "percent_of_heat": 7.0}, {"branch": 3, "at": "q = (1/3, 1/9, 1/9)", "equivalent_wavevectors": 24, "frequency_cm-1": 110, "speed_km_per_s": 7.0, "lifetime_ps": 46, "percent_of_heat": 4.2}, {"branch": 2, "at": "q = (1/3, 1/9, 1/9)", "equivalent_wavevectors": 24, "frequency_cm-1": 62, "speed_km_per_s": 4.0, "lifetime_ps": 110, "percent_of_heat": 3.3}, {"branch": 1, "at": "q = (1/9, 1/9, 1/9)", "equivalent_wavevectors": 8, "frequency_cm-1": 29, "speed_km_per_s": 3.6, "lifetime_ps": 280, "percent_of_heat": 3.3}, {"branch": 2, "at": "q = (1/9, 1/9, 1/9)", "equivalent_wavevectors": 8, "frequency_cm-1": 29, "speed_km_per_s": 3.6, "lifetime_ps": 280, "percent_of_heat": 3.3}, {"branch": 1, "at": "q = (2/9, 0, 0)", "equivalent_wavevectors": 6, "frequency_cm-1": 39, "speed_km_per_s": 4.3, "lifetime_ps": 270, "percent_of_heat": 3.1}, {"branch": 2, "at": "q = (2/9, 0, 0)", "equivalent_wavevectors": 6, "frequency_cm-1": 39, "speed_km_per_s": 4.3, "lifetime_ps": 270, "percent_of_heat": 3.1}, {"branch": 3, "at": "q = (2/9, 2/9, 0)", "equivalent_wavevectors": 12, "frequency_cm-1": 96, "speed_km_per_s": 7.1, "lifetime_ps": 58, "percent_of_heat": 3.0}], "heat_capacity_weighted_anharmonic_linewidth_percent_of_frequency": 0.32, "cubic_forces_at_classical_thermal_displacements_percent_of_harmonic": 14, "four_phonon_percent_of_heat_carrying_phonons_scattering": 3, "tunnelling_percent_of_conductivity": 1}, "measured": ["Measured: thermal conductivity 12.8 W/(m K)."], "ground_state": {"method": "r²SCAN+U", "program": "dft", "energy_above_hull_meV_per_atom": 0, "magnetic_order": "antiferromagnetic"}, "notes_on_the_results": {"notes": ["The forces are those of the antiferromagnetic state that was calculated, at 0 K. Its spins or orbitals then have less symmetry than the crystal, so the fit averages the force constants over their domains, and misses the harmonic forces by 1.3%. Heat that the spins carry is left out, and so is their scattering of phonons. That scattering would lower the lattice's part, above all where the spins are disordered. In our test at 300 K, MnF₂, MnO and MnTe, and NiO and Fe₂O₃ with a U, came out at 0.7 to 1.4 times their measured conductivities, but Cr₂O₃ at 3.4 times.", "The conductivity would be 3% higher without four-phonon scattering, and 1% lower in the relaxation-time approximation.", "Our own correction for the longest sound waves, which phono3py's mesh samples poorly, gives 12% of the conductivity.", "Tunnelling isn't calculated again for the mean values without four-phonon scattering, with one isotope of each element and in grains, but is held at 0.84 W/(m K).", "By the fitted force constants, the lowest optical mode at Γ is 202 cm⁻¹, with 92% of its kinetic energy on Co (92% on Co1); and the lowest mode of the waves that double the cell, at L, is 111 cm⁻¹, moving the atoms mostly across the wavevector, with 73% of its kinetic energy on Co (49% on Co2 and 23% on Co1) and 27% on O.", "A separate calculation of its harmonic spectrum, by frozen waves, found no imaginary mode at its own wavevectors."]}, "run_times": {"this_property": ["Drawing of randomly displaced supercells: 1 s on 4 vCPUs (Intel Xeon).", "r²SCAN+U single point, 25 runs (spin-polarised): from 2.1 min (84 atoms, 6 k-points) to 19 min (140 atoms, 2×2×2 k-mesh) on 16 vCPUs (AMD EPYC), summing to 3.1 h.", "r²SCAN+U single point, with its SCF unconverged (112 atoms, 6 k-points, spin-polarised): 21 min on 16 vCPUs (AMD EPYC).", "r²SCAN+U single point (112 atoms, 6 k-points, spin-polarised): 30 min on 32 vCPUs (AMD EPYC).", "PBEsol+U single point, 2 runs (28 atoms, 32 k-points, spin-polarised): 16 s each on 4 vCPUs (AMD EPYC).", "PBEsol+U single point (28 atoms, 196 k-points, spin-polarised): 26 s on 16 vCPUs (AMD EPYC).", "PBEsol+U search for the lowest filling of the orbitals (28 atoms, 16 k-points, spin-polarised, light settings): 94 s on 4 vCPUs (AMD EPYC).", "PBEsol+U relaxation (28 atoms, 32 k-points, spin-polarised, 5 steps): 9 s on 16 vCPUs (AMD EPYC).", "PBEsol+U single point with band energies, 3 runs (28 atoms, 196 k-points, spin-polarised): from 18 s (bands at 19 k-points) to 22 s (bands at 35 k-points) on 16 vCPUs (AMD EPYC), summing to 61 s.", "PBEsol+U DFPT permittivity and Born charges with their ground state (28 atoms, 64 k-points, 128-point k-mesh for the field's response in a reduced basis, spin-polarised): 5.9 min on 16 vCPUs (AMD EPYC).", "phono3py and FourPhonon, phonon Boltzmann transport with three-phonon scattering and randomly sampled four-phonon processes, after a fit of force constants to given forces (14 atoms, 729 three-phonon q-points): 77 s on 16 vCPUs (AMD EPYC).", "Together these used 74 vCPU-hours."]}}